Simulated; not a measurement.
{"property": "capture of carriers at a defect's level", "host": "α-Al₂O₃", "formula": "Al2O3", "space_group": "R-3c", "defect": "C on a site of O next to Cl on a site of O", "symbol": "C_O–Cl_O", "level": "(+3/+2)", "series": ["Capture at the levels of C_O–Cl_O in α-Al₂O₃", "Capture at the (+3/+2) level of C_O in α-Al₂O₃, alone and with a neighbouring defect", "Capture at the (+3/+2) level of Cl_O in α-Al₂O₃, alone and with a neighbouring defect"], "method": "Every value is calculated by DFT, and not measured, in our plane-wave PAW DFT code. Each is under its method's name: the screened hybrid HSE06; DD-r²SCAN, which is r²SCAN with a share of 1/ε∞ = 0.322 of unscreened exact exchange; the middle-range hybrid HISS; or plain r²SCAN, whose gap is too narrow. The cell has 190 sites, on r²SCAN's lattice, with one mean-value k-point and smooth cutoffs centred on 510 eV (HSE06 and HISS) and 540 eV (DD-r²SCAN and r²SCAN). Each charge's start came from a search of many sites, shapes and spins in r²SCAN and HSE06, on an earlier build. HSE06 relaxed those starts. To find two states that a downhill path joins, one charge's structure is then given the other charge and relaxed. Each method relaxed both states at those spins, and followed each along the line through the minima, with closed shells kept unpolarised. Lower electronic states were searched for at both minima's structures, and not at the other points. The points take a looser SCF tolerance than the default, which moved a test's energy by under 0.2 meV. Where the carrier leaves its orbital on the defect, the difference of the two curves is extended as a straight line. Levels have Kumagai and Oba's correction (Phys. Rev. B 89, 195205), and count from that method's own band edges. The ions beyond the cell are added, as a second vibration that a point charge displaces, to the relaxation energies, Huang–Rhys factors, light, barriers and cross-sections. Cross-sections follow Alkauskas, Yan and Van de Walle (Phys. Rev. B 90, 075202), on each method's anharmonic curves. All take HSE06's electron–phonon coupling with the bands within 26 meV of the edge, uncorrected for the cell's charge, and a point charge's Sommerfeld factor at HSE06's harmonic mean mass. That analysis is by our own code. There is no spin–orbit coupling, dispersion term, vibrational entropy or narrowing of the gap by vibrations.", "lab_check": {"result": "This kind missed most of the marks that were set before it was compared with measurements. Only its levels passed. The figures are HSE06's, mostly for Si, Ge and GaN, and no gate oxide or silicon nitride was checked.", "levels": "Passed in HSE06 and DD-r²SCAN, and missed in the other two. 55 of 57 were found, and missed by 0.13 eV on average (10% of the gap), and by up to 0.67. DD-r²SCAN's missed by 0.13, HISS's by 0.18 and r²SCAN's by 0.28. Differences within a host missed by 0.14 eV, which is 90% of their mean size, though those over 0.2 eV had the right sign in 93% of pairs. The only three in oxides (Ga₂O₃ and ZnO) were all about 0.4 eV too shallow (34 to 71% of their depth). HSE06's gaps of GaN and AlN are 8% too narrow, and the other hybrids' 5 to 16% too wide. Oxides' gaps may be further off.", "relaxation_energies": "Missed. 20 were too large by 0.17 eV on average (53% of the measured mean), as an offset and not a factor, and the other hybrids' were larger still. In GaN about 0.07 eV of that comes from how the measured ones are defined. Changes within a host were good to 28%, and those over 0.1 eV had the right sign in 96% of pairs. Ten phonon energies were 37% too low, largely as they leave out the ions beyond the cell.", "light": "Missed. All 16 energies were too low, by 0.45 eV on average (17%; DD-r²SCAN's missed by 12% and HISS's by 11%) and by up to 1.3 in ZnO, though changes over 0.2 eV within a host all had the right sign. Ten widths in GaN were within 11% on average, but their order was unreliable.", "cross_sections": "Missed badly. 30 of 44 got a value. The 16 that release under three times their relaxation energy were off by a median factor of 10, and by up to 10⁵. The other 14 were off by a median factor of about 6,000, and by up to 10¹⁰ or more, nearly all too low, as were all 7 at attractive centres.", "barriers": "Missed. The cross-sections' own had a value for only 11, which missed by 0.02 eV on average, or as much as their size. Of the 16 classical barriers on the curves, 8 were under 0.1 eV, and the rest were 0.12 to 2.3 eV. So a high barrier or a small cross-section here doesn't show that the real capture is slow."}, "known_error": "A random sample, of 69 levels of 25 defects, was repeated in HSE06 in a cell about twice as large, at one k-point. In gaps over 2 eV the levels moved by 0.3% of the gap on average, the relaxation energies by 1.5% of their mean and the barriers by 5% of theirs. In narrower gaps those were 1.3%, 7% and 27%, the last mostly in a few cases. Cross-sections typically moved under twofold, but at worst by over 10⁵ (in Ge). By the later, fuller set of those repeats, about one in nine distances between the minima, and one in seven Huang–Rhys factors, moved by 10% or more. Searching 26 crossings in all coordinates changed their barriers by about 20% of their mean, and lowered 5 by over 0.1 eV. In a small cell, VASP's HSE06 repeated 172 sums of the two relaxation energies to 0.3% of their mean in the wider gaps, and to 0.5% in the narrower. In one more it ended in another electronic state, and was 55% higher. A barrier that rests on an extended curve is rough. Searching 61 defects again, with three times the random moves, found a lower state at 7 of their 183 stable charges (4%).", "definitions": "Q is the mass-weighted distance along the straight line from the higher charge's minimum (x = 0) to the lower's (x = 1). A charge's relaxation energy is its energy at the other's structure above its own minimum. Its phonon energy is from the cell's curvature along Q about that minimum, and its Huang–Rhys factor counts the phonons in its relaxation. A barrier on the curves is the least classical energy at which the two states meet, with the carrier at its band's edge. Tunnelling or a crossing off the line can make a real activation energy far lower, and a repulsive centre's field adds to it. Marcus's is (released − λ)²/4λ, for the mean relaxation energy λ, where the two are within twofold. A capture is inverted if it releases more than the final charge's relaxation energy. Light's energies are vertical ones, between the level and that band's edge. They're given where they lie in the gap and both charges keep the carrier on the defect, and don't show that it glows. A width is at half height, for a Gaussian. It takes one vibration along the line for all those in the cell, and so is narrower than they would give wherever soft and stiff ones both take part. A cross-section is for direct capture by many phonons alone, into one final structure, and is the coefficient over √(3kT/m), with the density-of-states mass. It leaves out capture through excited or hydrogen-like states, other vibrations, Auger capture and light, so a real one can be far larger. The carrier is taken to be in its band, though many oxides trap holes by themselves. A host's atom between the sites, with an empty site beside it, has sometimes just swung aside by about 1 Å, with its bonds whole. A small v is a vacancy.", "notes_with_values_in_HSE06_unless_they_name_another_method": ["Some of these results are doubtful; see the notes after them."], "band_gap_eV": {"HSE06": 8.11, "DD-r²SCAN": 10.15, "HISS": 9.45, "r²SCAN": 7.15}, "level_above_valence_band_eV": {"HSE06": 2.75, "DD-r²SCAN": 3.63, "HISS": 3.32, "r²SCAN": 1.73}, "distance_between_the_minima_u½Å": {"HSE06": 3.55, "DD-r²SCAN": 3.55, "HISS": 3.58, "r²SCAN": 3.44}, "longest_move_of_an_atom_Å": {"HSE06": 0.55, "DD-r²SCAN": 0.55, "HISS": 0.55, "r²SCAN": 0.55}, "part_of_each_relaxation_energy_from_ions_beyond_the_cell_eV": 0.39, "states": [{"charge": 3, "net_spin_μB": 0, "structure_in_HSE06": "One C lies between the sites, with 2 O at 1.53 to 1.54 Å and 3 Al at 2.04 to 2.18 Å. One Cl lies on a 4-fold site of O, with 4 Al at 2.16 to 2.30 Å and 8 O at 2.58 to 2.78 Å. A 4-fold site of O is empty, 1.07 Å from the C and 2.76 Å from the Cl. Those two atoms are 2.81 Å apart. Of the host's other atoms, these have drawn apart: O–Al from 1.97 to 2.61 Å. Only an atom's twelve nearest neighbours are counted, and others may be as near as the last.", "relaxation_energy_eV": {"HSE06": 2.39, "DD-r²SCAN": 2.51, "HISS": 2.56, "r²SCAN": 2.1}, "phonon_energy_meV": {"HSE06": 70, "DD-r²SCAN": 71, "HISS": 74, "r²SCAN": 64}, "Huang_Rhys_factor": {"HSE06": 32.0, "DD-r²SCAN": 33.0, "HISS": 33.0, "r²SCAN": 30.0}}, {"charge": 2, "net_spin_μB": 1, "structure_in_HSE06": "One C lies 0.59 Å from a 4-fold site of O, with 1 O at 1.56 Å and 3 Al at 1.97 to 2.03 Å. One Cl lies on a 4-fold site of O, with 4 Al at 2.15 to 2.26 Å and 8 O at 2.67 to 2.77 Å. Those two atoms are 2.96 Å apart. Of the host's other atoms, these have drawn apart: O–Al from 1.97 to 2.75 Å. Only an atom's twelve nearest neighbours are counted, and others may be as near as the last.", "relaxation_energy_eV": {"HSE06": 4.26, "DD-r²SCAN": 4.64, "HISS": 4.69, "r²SCAN": 4.16}, "phonon_energy_meV": {"HSE06": 52, "DD-r²SCAN": 54, "HISS": 54, "r²SCAN": 52}, "Huang_Rhys_factor": {"HSE06": 78.0, "DD-r²SCAN": 83.0, "HISS": 83.0, "r²SCAN": 76.0}}], "electron_capture": {"reaction": "C_O–Cl_O(+3) + e⁻ → C_O–Cl_O(+2)", "centre": "attractive", "energy_released_eV": {"HSE06": 5.37, "DD-r²SCAN": 6.52, "HISS": 6.12, "r²SCAN": 5.42}, "barrier_rests_on_an_extended_curve_in": "HSE06, DD-r²SCAN and r²SCAN", "barrier_on_the_curves_eV": {"HSE06": "0.1 to 0.2, by where the extension begins", "DD-r²SCAN": "0.3 to 0.6, by where the extension begins", "HISS": "not found, as the level stops moving", "r²SCAN": "0.1 to 0.3, by where the extension begins"}, "Marcus's_barrier_eV": {"HSE06": 0.32, "DD-r²SCAN": 0.61, "HISS": 0.43, "r²SCAN": 0.42}, "emitted_light_eV": {"HSE06": 1.11, "DD-r²SCAN": 1.88, "HISS": 1.44, "r²SCAN": 1.26}, "absorbed_light_that_frees_the_carrier_eV": {"HSE06": 7.76, "DD-r²SCAN": 9.03, "HISS": 8.68}, "no_cross_section": "The curves give none."}, "hole_capture": {"reaction": "C_O–Cl_O(+2) + h⁺ → C_O–Cl_O(+3)", "centre": "repulsive", "energy_released_eV": {"HSE06": 2.75, "DD-r²SCAN": 3.63, "HISS": 3.32, "r²SCAN": 1.73}, "barrier_on_the_curves_eV": {"HSE06": 0.04, "r²SCAN": 0.04}, "Marcus's_barrier_eV": {"HSE06": 0.03, "DD-r²SCAN": 0.0, "HISS": 0.01, "r²SCAN": 0.16}, "emitted_light_eV": {"HSE06": 0.36, "DD-r²SCAN": 1.12, "HISS": 0.77}, "its_width_at_0_K_eV": {"DD-r²SCAN": 0.64}, "absorbed_light_that_frees_the_carrier_eV": {"HSE06": 7.0, "DD-r²SCAN": 8.27, "HISS": 8.01, "r²SCAN": 5.89}, "doubts_on_the_cross_section": "In HSE06, DD-r²SCAN, HISS and r²SCAN the curves cross close to the minimum at which the coupling was taken, where a coupling that is linear in the move vanishes, so the cross-section may be off tenfold or more, mostly by being too small. With the coupling at C_O–Cl_O(+3) instead, HSE06 gives 2.6e-20 cm², though that coupling may be another orbital's. A point charge overstates the repulsion of so heavy or weakly screened a carrier.", "direct_multiphonon_cross_section_at_300_K_cm²": {"HSE06": "under 1e-24", "DD-r²SCAN": "under 1e-24", "HISS": "under 1e-24", "r²SCAN": "under 1e-24"}, "in_HSE06": {"coupling_eV_per_u½Å": 0.0001, "coupling_taken_at": "C_O–Cl_O(+2)", "Sommerfeld_factor_at_300_K": 5.9e-06}}, "agreement_between_methods": {"the_level_lies": {"in the gap's lower half": "HSE06, DD-r²SCAN, HISS and r²SCAN"}, "the_electron's_capture_is": {"inverted": "HSE06, DD-r²SCAN, HISS and r²SCAN"}, "the_hole's_capture_is": {"inverted": "HSE06, DD-r²SCAN and HISS", "not inverted": "r²SCAN"}, "range_of_λ_among_the_hybrids_as_percent_of_its_mean": 9}, "atoms_in_HSE06": {"orbital_that_takes_the_carrier": "By Löwdin's projections at x = 0.4 and one k-point, which can make like atoms differ, it has 55% on C1 (mostly p) and 20% on O2 (mostly p), and 1% on the half of the atoms that is furthest from the defect.", "bonds_and_near_distances_that_change_most_Å_from_+3_to_+2": ["O2–C1 1.540 → 2.488", "O2–Al8 2.459 → 2.005", "Al3–C1 2.177 → 2.018", "O2–Al6 2.017 → 1.876", "O4–Al6 1.914 → 2.024", "O5–Al9 2.035 → 1.942"], "columns": "atom | place at x = 0, in Å from the defect's middle | move to x = 1, in Å | moments at x = 0 and 1, in μB | Bader charges likewise", "nearest_atoms": ["C1 | -0.39 0.82 -0.58 | 0.24 0.27 0.41 | 0.00 0.56 | -0.52 -1.12", "Cl1 | 0.18 -1.79 0.30 | -0.01 -0.03 -0.01 | 0.00 0.02 | -0.91 -0.92", "O1 | -0.65 2.00 -1.52 | 0.03 -0.05 0.15 | 0.00 0.04 | -1.45 -1.43", "O2 | -0.63 -0.29 -1.63 | 0.13 -0.29 -0.36 | 0.00 0.06 | -1.41 -1.68", "Al1 | -1.60 0.81 1.08 | 0.02 0.04 0.08 | 0.00 0.03 | 2.55 2.56", "Al2 | 1.32 -0.29 -0.80 | -0.14 -0.01 -0.04 | 0.00 0.05 | 2.54 2.54", "Al3 | 1.11 2.31 -1.08 | 0.06 0.01 0.02 | 0.00 0.04 | 2.57 2.57", "Al4 | 0.97 2.33 1.73 | -0.06 -0.01 -0.06 | 0.00 0.05 | 2.58 2.58", "Al5 | 1.10 -3.48 1.28 | -0.01 -0.01 0.00 | 0.00 0.00 | 2.58 2.57", "Al6 | -1.66 -1.91 -1.03 | 0.09 0.04 -0.13 | 0.00 0.01 | 2.58 2.58", "Al7 | -1.58 -1.94 1.78 | 0.00 0.02 -0.05 | 0.00 0.00 | 2.58 2.58", "O3 | 0.24 3.40 0.30 | 0.01 0.11 0.01 | 0.00 0.06 | -1.72 -1.71", "O4 | -2.18 -3.17 0.33 | 0.00 0.02 -0.03 | 0.00 0.00 | -1.72 -1.71", "Al8 | 1.06 -0.47 -3.40 | -0.10 -0.05 0.05 | 0.00 0.00 | 2.58 2.59", "O5 | 0.19 -1.94 -4.01 | 0.02 -0.07 -0.07 | 0.00 0.00 | -1.72 -1.72", "Al9 | 0.95 -3.25 -5.37 | -0.01 -0.01 -0.01 | 0.00 0.00 | 2.59 2.59"]}, "curves_in_HSE06": {"columns": "x | Q in u½Å | the cell's energy in eV above its own minimum, of C_O–Cl_O(+3) | of C_O–Cl_O(+2). Brackets mark a point that the curve leaves out, as one charge's electrons are changing their state there or before it, and a dash one that wasn't obtained.", "points": ["-0.42 | -1.48 | 2.681 | –", "-0.34 | -1.20 | 1.460 | –", "-0.24 | -0.87 | 0.624 | –", "-0.19 | -0.67 | 0.335 | (4.805)", "0.00 | 0.00 | 0.000 | (3.862)", "0.20 | 0.71 | 0.186 | 2.618", "0.40 | 1.42 | 0.556 | 1.454", "0.60 | 2.13 | 0.985 | 0.636", "0.80 | 2.84 | 1.454 | 0.159", "1.00 | 3.55 | 1.993 | 0.000", "1.19 | 4.21 | 2.614 | 0.144", "1.38 | 4.90 | 3.436 | 0.611", "1.57 | 5.57 | 4.490 | 1.419", "1.76 | 6.25 | 5.874 | 2.630"]}, "host_crystal": {"primitive_cell_Å": ["-4.7596 0.0000 0.0000", "2.3798 -4.1219 0.0000", "-2.3798 1.3740 4.3321"], "supercell_matrix": [[-2, -3, -1], [0, 2, -1], [3, 0, -1]], "nearest_image_Å": 12.7, "means_over_directions_in_r²SCAN": {"optical_permittivity": 3.1, "static_permittivity": 10.1, "mean_longitudinal_optical_phonon_meV": 108}, "masses_of_one_band_and_valley_in_HSE06": {"electron": {"density_of_states": 0.38, "harmonic_mean": 0.38}, "hole": {"density_of_states": 2.1, "harmonic_mean": 0.9}}}, "notes_on_the_results": {"notes_with_values_in_HSE06_unless_they_name_another_method": ["In C_O–Cl_O(+3), C has left its site.", "The search for starts, in HSE06 or r²SCAN, met a state a little under its own lowest C_O–Cl_O(+3), at this charge or another, in which the host had rearranged further or another defect had formed. That state wasn't taken as a start.", "At the other charge's structure C_O–Cl_O(+3) has a lower electronic state than the one whose values are given: by 0.15 eV in DD-r²SCAN (net spin 0 μB), 0.08 eV in HISS (net spin 0 μB) and 0.07 eV in r²SCAN (net spin 0 μB).", "This C_O–Cl_O(+2) lies 0.05 eV above the lowest that was found at that charge. The level between the two charges' lowest states is at 2.69 eV from the valence band's edge.", "C_O–Cl_O(+2) is never the lowest charge (a negative U), by at least 0.29 eV: +3 and +1 are equal at 2.41 eV from the valence band's edge.", "In the search for starts this pair at +3 lay above its separated parts at every Fermi level, so there it isn't bound, and would last only while they can't move.", "In HSE06, DD-r²SCAN and r²SCAN the range of the electron's barrier includes an extension from a point at which two orbitals seem to mix, which tends to be too high.", "In HSE06, DD-r²SCAN, HISS and r²SCAN the carrier changes its orbital on the defect between the minima. The curves keep to one orbital, so barriers beyond that change are less sure.", "In HISS the level stops moving along the line before it reaches the conduction band. An excited state, which an extended curve may follow, or other motions could still take it there, so this doesn't show that electrons are captured slowly."]}, "run_times": ["HSE06 relaxation and search for lower electronic states in our DFT code, 3 runs (190 atoms): 19 to 26 s each on one H100.", "HSE06 in our DFT code: both charges' relaxations, the points of both curves, and the searches for lower electronic states (190 atoms): 150 s on one H100.", "HSE06 relaxation of the perfect supercell, and band edges in the primitive cell, in our DFT code (190 atoms): 22 s on one H200.", "HSE06 electron–phonon couplings with the band edges in our DFT code (190 atoms): 106 s on one H100.", "DD-r²SCAN in our DFT code: both charges' relaxations, the points of both curves, and the searches for lower electronic states (190 atoms): 208 s on one H100.", "DD-r²SCAN relaxation of the perfect supercell, and band edges in the primitive cell, in our DFT code (190 atoms): 14 s on one H200.", "HISS in our DFT code: both charges' relaxations, the points of both curves, and the searches for lower electronic states (190 atoms): 229 s on one H100.", "HISS relaxation of the perfect supercell, and band edges in the primitive cell, in our DFT code (190 atoms): 28 s on one H200.", "r²SCAN in our DFT code: both charges' relaxations, the points of both curves, and the searches for lower electronic states (190 atoms): 623 s on 32 vCPUs (Intel Xeon 6975P-C).", "r²SCAN relaxation of the perfect supercell, and band edges in the primitive cell, in our DFT code (190 atoms): 12 s on 32 vCPUs (AMD EPYC)."]}